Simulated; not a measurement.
{"series": "Capture at the levels of Mg_Ga–Si_As in zinc-blende GaAs", "what_changes": "the charge", "about": "These values are gathered from the members' own records, and the series may have further members that aren't given here. A pair of members is compared in the methods that have both. The methods disagree on it if two put it in opposite orders, each by more than any stated margin, and it's otherwise too close to tell if one is within that margin. Signs are counted likewise. A percentage is null where the mean size is within the margin. Agreement between methods doesn't show that they're right.", "quantities": [{"quantity": "the level above the valence band, in eV", "methods_and_checks": ["DFT, in supercells of 120 to 224 sites, with the screened hybrid HSE06, r²SCAN with 1/ε∞ of exact exchange (DD-r²SCAN), the middle-range hybrid HISS and plain r²SCAN. Each has its own band edges and its own curves, along the line between the two charges' minima. A small v is a vacancy. HSE06's levels passed their lab check, missing 55 measured ones, mostly in Si, Ge and GaN, by 0.13 eV on average (10% of the gap), while HISS's and r²SCAN's failed it. HSE06's differences within a host missed by 0.14 eV, nearly their own mean size, its only three in oxides were about 0.4 eV too shallow, and no gate oxide or silicon nitride was checked."], "members": [{"member": "(0/-1)", "note": "Its own record has further notes.", "HSE06": 0.17, "DD-r²SCAN": 0.15, "HISS": 0.21}, {"member": "(-1/-2)", "note": "Its own record has further notes.", "HSE06": 0.81, "HISS": 1.02, "r²SCAN": 0.64}]}, {"quantity": "the mean of the two charges' relaxation energies, in eV", "methods_and_checks": ["DFT, in supercells of 120 to 224 sites, with the screened hybrid HSE06, r²SCAN with 1/ε∞ of exact exchange (DD-r²SCAN), the middle-range hybrid HISS and plain r²SCAN. Each has its own band edges and its own curves, along the line between the two charges' minima. A small v is a vacancy. These missed their lab check: 20 in HSE06, mostly in GaN, were too large by 0.17 eV on average (53% of their mean), as an offset and not a factor, though changes within a host were good to 28%."], "members": [{"member": "(0/-1)", "note": "Its own record has further notes."}, {"member": "(-1/-2)", "note": "Its own record has further notes."}]}, {"quantity": "the classical barrier to capturing an electron, in eV, where the level is in the gap and the curves give one under 2.5", "methods_and_checks": ["DFT, in supercells of 120 to 224 sites, with the screened hybrid HSE06, r²SCAN with 1/ε∞ of exact exchange (DD-r²SCAN), the middle-range hybrid HISS and plain r²SCAN. Each has its own band edges and its own curves, along the line between the two charges' minima. A small v is a vacancy. These missed their lab check: half of 16 in HSE06 were 0.12 to 2.3 eV where the measured activation energy is under 0.09, so a high one doesn't show that the real capture is slow."], "members": [{"member": "(0/-1)", "note": "Its own record has further notes. HSE06's is 1.3 to 2.0, by where the extension begins. DD-r²SCAN's and r²SCAN's rest on an extended curve. In HSE06 the range of the electron's barrier includes an extension from a point at which two orbitals seem to mix, which tends to be too high."}, {"member": "(-1/-2)", "note": "Its own record has further notes.", "HSE06": 0.07, "DD-r²SCAN": 0.06, "r²SCAN": 0.01}]}, {"quantity": "the classical barrier to capturing a hole, in eV, where the level is in the gap and the curves give one under 2.5", "methods_and_checks": ["DFT, in supercells of 120 to 224 sites, with the screened hybrid HSE06, r²SCAN with 1/ε∞ of exact exchange (DD-r²SCAN), the middle-range hybrid HISS and plain r²SCAN. Each has its own band edges and its own curves, along the line between the two charges' minima. A small v is a vacancy. These missed their lab check: half of 16 in HSE06 were 0.12 to 2.3 eV where the measured activation energy is under 0.09, so a high one doesn't show that the real capture is slow."], "members": [{"member": "(0/-1)", "note": "Its own record has further notes. HSE06's, DD-r²SCAN's, HISS's and r²SCAN's rest on an extended curve.", "HSE06": 0.02, "DD-r²SCAN": 0.04, "HISS": 0.0, "r²SCAN": 0.01}, {"member": "(-1/-2)", "note": "Its own record has further notes. HSE06's, DD-r²SCAN's, HISS's and r²SCAN's rest on an extended curve."}]}]}